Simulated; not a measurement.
{"formula": "Sr2LuUO6", "space_group": "Fm-3m", "property": "band gap", "method": {"name": "HSE06, without phonons or spin–orbit coupling", "program": "dft", "known_error": "We have no test on such magnets, and in our tests on four magnetic dioxides of actinides HSE06 missed the measured gap by 0.3 eV on average."}, "notes": ["Whether the gap is direct is judged in the zone of the magnetic cell, which is twice as large as the crystal's primitive cell and folds its bands.", "Spin–orbit coupling, which is left out, splits a partly filled f shell, and may change this gap markedly.", "The remaining notes are on the crystal's structure and ground state.", "The ground state's moments on uranium are the spins alone, without the orbital moments that spin–orbit coupling brings. The real moments on uranium, and their order, may be quite different, or they may vanish.", "r²SCAN+U can choose the wrong magnetic order, or give one to a crystal that really has none."], "values": {"band_gap_eV": 3.74, "gap_type": "indirect, but nearly direct", "least_direct_gap_eV": 3.75, "band_gap_with_spin_orbit_eV": null, "sizes_of_the_largest_moments_within_atomic_spheres_μB": {"U": 0.85}}, "structure": {"cell": {"a": 8.57}, "sites": [["Sr", "8c", 0.25, 0.25, 0.25], ["Lu", "4a", 0, 0, 0], ["U", "4b", 0.5, 0.5, 0.5], ["O", "24e", 0.2518, 0, 0]], "relaxed_in": "r²SCAN+U (U = 1 eV on uranium)", "starting_structure": "a calculated one from the Alexandria database"}, "ground_state": {"method": "r²SCAN+U", "program": "dft", "energy_above_hull_meV_per_atom": 82, "band_gap_eV": 2.92, "band_gap_with_spin_orbit_eV": 2.67, "magnetic_order": "antiferromagnetic"}, "notes_on_the_results": {"notes": ["HSE06 with spin–orbit coupling isn't set up here for magnets. The change that the coupling makes in r²SCAN+U would leave a gap of 3.49 eV, but what it does to this partly filled shell there needn't hold in HSE06."]}, "run_times": {"this_property": ["HSE06 single point with band energies, 2 runs (20 atoms, 25 k-points, bands at 4 k-points, spin-polarised): 2.5 to 4.9 min each on 16 vCPUs.", "PBEsol+U single point, 2 runs (20 atoms, 16 k-points, spin-polarised): 17 to 19 s each on 4 vCPUs (Intel Xeon).", "PBEsol+U search for the lowest filling of the orbitals (20 atoms, 16 k-points, spin-polarised, light settings): 38 s on 4 vCPUs (Intel Xeon).", "Together these used 2.1 vCPU-hours."]}}